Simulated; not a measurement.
{"formula": "K2B4O5(OH)4·H2O", "space_group": "P-1", "property": "spin–orbit splittings at the band edges", "method": {"name": "r²SCAN with spin–orbit coupling", "program": "dft", "known_error": "In our tests on 11 semiconductors with no atom heavier than tellurium, r²SCAN's split-off energies were typically 5% under the measured ones (in Carrier and Wei, arXiv:cond-mat/0403409), while its gaps are usually too narrow, and its spin splittings have had only one test against measurement (Sakano et al., arXiv:1205.3005)."}, "notes": ["The bands, and so the gap, were made self-consistent with spin–orbit coupling, with no atom moved.", "The crystal has an inversion, which with time reversal keeps every level twofold, so no band's spins are split.", "Coordinates of k are in the reciprocal axes of the conventional cell.", "The remaining notes are on the crystal's structure and ground state.", "The gap in r²SCAN is typically 20 to 30% too narrow, by our tests."], "structure": {"cell": {"a": 7.136, "b": 7.817, "c": 8.953, "alpha": 68.42, "beta": 87.21, "gamma": 74.49}, "sites": [["K", "2i", 0.0917, 0.121, 0.2008], ["K", "2i", 0.2057, 0.5947, 0.1981], ["H", "2i", 0.0989, 0.7661, 0.505], ["H", "2i", 0.3508, 0.6598, 0.834], ["H", "2i", 0.3675, 0.9197, 0.0624], ["H", "2i", 0.3663, 0.6428, 0.5208], ["H", "2i", 0.5071, 0.8918, 0.7605], ["H", "2i", 0.4412, 0.2218, 0.3579], ["B", "2i", 0.1529, 0.2332, 0.5693], ["B", "2i", 0.2617, 0.1153, 0.8528], ["B", "2i", 0.292, 0.4334, 0.8255], ["B", "2i", 0.4625, 0.2655, 0.6496], ["O", "2i", 0.0202, 0.2624, 0.4483], ["O", "2i", 0.1171, 0.1437, 0.7257], ["O", "2i", 0.2049, 0.2902, 0.8969], ["O", "2i", 0.256, 0.9469, 0.9896], ["O", "2i", 0.2591, 0.5818, 0.8807], ["O", "2i", 0.3137, 0.2974, 0.523], ["O", "2i", 0.3474, 0.7519, 0.4182], ["O", "2i", 0.4125, 0.4344, 0.7008], ["O", "2i", 0.4577, 0.0978, 0.7891], ["O", "2i", 0.4551, 0.2372, 0.2453]], "relaxed_in": "r²SCAN", "starting_structure": "a measured one from the Crystallography Open Database"}, "values": {"r²SCAN_gap_without_the_coupling_eV": 5.92, "r²SCAN_gap_with_the_coupling_eV": 5.92, "valence_top_at": "zone-boundary point k = (0.5, 0, 0)", "conduction_bottom_at": "Γ", "valence_spin_splitting_meV": 0, "valence_spin_splitting_coefficient_α_eV_Å": 0, "conduction_spin_splitting_meV": 0, "conduction_spin_splitting_coefficient_α_eV_Å": 0}, "ground_state": {"method": "r²SCAN", "program": "dft", "energy_above_hull_meV_per_atom": 0, "magnetic_order": "none"}, "notes_on_the_results": {"notes": ["Without the coupling, neither edge is a threefold level that lies clear of the other bands, so no split-off energy is given."]}, "run_times": {"this_property": ["r²SCAN+SOC single point with band energies (44 atoms, 24 k-points, with a search for the band edges over many further k-points): 30 s on 16 vCPUs (AMD EPYC)."]}}